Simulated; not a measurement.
{"step": "Co(CH3N(CH2)CH2CH2N(CH3)CH3)* → Co* + CH3N(CH2)CH2CH2N(CH3)CH3*", "face": "CoSi₂(111)", "about": "Part of a network of reactions for the thermal atomic layer deposition of CoSi2 on itself. The slab was cut from the crystal at rev-vdW-DF2's lattice (a = 5.349 Å), and is 10.7 Å thick, with its lowest 50% of atoms held and Si outermost. In rev-vdW-DF2 it had the lowest surface energy of 18 endings of 9 low-index faces that aren't polar, each in its smallest cell, at chemical potentials midway between those of the film's equilibria with its two neighbouring solids. In rev-vdW-DF2's tests of this slab with Cl, CO and an adatom, a finer k-mesh than the energies' moved an energy of adsorption by up to 0.02 eV (1.6%), a wider cell (where the site was the same) by 0.01 eV (1.2%), and more held layers by 0.09 eV (7.5%), where the percentages are of those energies' mean size.", "method": "Plane-wave PAW DFT in our DFT code. rev-vdW-DF2 made the structures and vibrations, from starts that learned potentials proposed, and r²SCAN+rVV10, optB88-vdW and RPBE are single points on those structures. optB88-vdW is close kin to rev-vdW-DF2, so their agreement shows little, and RPBE has no dispersion, so it binds large fragments too weakly. A star marks what is adsorbed. Each fragment is alone in its cell on a clean face, where a film that grows is crowded and rough. Energies are electronic, with no zero-point energy unless they say so. The slab is Co36Si72, with its lowest 54 atoms held, in a cell of 1.12 nm² by 30 Å, with a dipole correction. Its k-mesh is 2×2 shifted for structures and 3×3 shifted for energies, which are extrapolated from a Gaussian smearing of 0.2 eV. Each energy had a search for lower electronic states. rev-vdW-DF2's also tested for a magnet, and the other methods have spin only where it found one. Wavenumbers are with the slab held still, so by the reduced mass the stretch of a bond to one of its atoms is too low, by up to about half where that atom is much the lighter. Reactants and products are each at their lowest found, and apart, from runs that aren't among those timed here. Atoms count as bonded within 1.22 times the sum of their covalent radii plus 0.1 Å, and hollows of different stacking aren't told apart.", "search": "The learned potential PET-MAD began 64 scans, and refined the lowest, which it also tried at 24 other places. Another learned potential climbed from 32 copies of the lowest tops. DFT tried 4 of the lowest paths, and a lower one may exist. Moves between sites and conformers are taken to be faster than the step. One calculator jumped between all these structures, which is the likely cause of any warning on its trajectory's energy.", "known_errors": ["Against 15 barriers of small molecules on Ru, Rh, Ir and NiAl, derived from measurements (three are those of functionals that match molecular beams, one of them RPBE), the mean absolute error was 0.41 eV (46% of the mean size) in rev-vdW-DF2, 0.50 (55%) in r²SCAN+rVV10, 0.35 (39%) in optB88-vdW and 0.16 (18%) in RPBE. On average rev-vdW-DF2 put the 7 from the gas 0.56 eV (77%) too low, the 5 splittings on the surface 0.29 eV (31%) too low and the 3 recombinations 0.28 eV (22%) too high. In rev-vdW-DF2, 29 differences between them of over 0.2 eV (0.87 on average) were 58% off, and 86% had the right sign. So rev-vdW-DF2 missed our pass mark (0.2 eV and 25%, with differences under 50% off and 85% right in sign). RPBE met it. Trends between faces are barely tested. No measured case had a halogen, a precursor or a large ligand, or was on Mo or a silicide.", "In all 26 whole reactions that were checked against tabulated enthalpies (of metal halides, carbonyls and RuO₄), all four methods put the way from the gaseous precursor to the film too far uphill, by a mean 1.6 to 1.9 eV a molecule (47% to 57% of the mean size). Their spread doesn't show this error, and how it's shared among the steps is unknown.", "A random 162 steps were searched again on PET-MAD alone, about three times as hard and from another seed. In rev-vdW-DF2 its top was over 0.1 eV lower (about 14% of a typical barrier) in 24, and that much higher in 11. Only 10 of the lower ones were converged saddles that lead to the products, and those were at most 0.5 eV lower.", "As a test of the program alone, VASP made r²SCAN+rVV10 single points on the same structures for 1099 steps of smaller fragments without spin. Its barriers differed from our DFT code's by a mean 0.004 eV (0.6% of their mean size), and by at most 0.03."], "outcome": "The top is a saddle that was converged on DFT's forces, with a negative curvature along its mode. DFT relaxations from its two sides gave the structures before and after it. Those could stop at 0.05 eV/Å, so either may be a shelf and no true minimum.", "top_above_the_reactants_eV": {"rev-vdW-DF2": 0.98, "r²SCAN+rVV10": 0.88, "optB88-vdW": 0.92, "RPBE": 0.85, "range": "0.13 eV, 14% of their mean size (0.10 eV without RPBE)"}, "reaction_energy_eV": {"rev-vdW-DF2": 0.3, "r²SCAN+rVV10": 0.03, "optB88-vdW": 0.35, "RPBE": 0.44, "range": "0.41 eV, 146% of their mean size (0.32 eV without RPBE)", "signs": "too near zero to tell"}, "rates": {"about": "By transition-state theory, at kT/h over the highest in free energy of the top and the two sides, with no tunnelling, diffusion or count of equivalent paths. Where two fragments meet, a constant is per site, and is to be multiplied by both coverages. The adsorbate's atoms vibrate harmonically on a rigid slab, with imaginary modes and those under 50 cm⁻¹ raised to that, which understates the entropy of what is loosely bound.", "°C": [200, 300, 400], "forward": {"rev-vdW-DF2_zero_point_change_to_the_top_eV": -0.08, "rev-vdW-DF2_prefactor_over_the_top_at_300_°C_per_s": "8.7e+12", "log10_rate_constant_per_s": {"rev-vdW-DF2": [3.3, 5.0, 6.2], "r²SCAN+rVV10": [4.4, 5.9, 7.0], "optB88-vdW": [3.9, 5.5, 6.7], "RPBE": [4.6, 6.1, 7.1], "range": [1.3, 1.1, 0.9], "range_without_RPBE": [1.1, 0.9, 0.8]}}, "backward": {"rev-vdW-DF2_zero_point_change_to_the_top_eV": -0.07, "rev-vdW-DF2_prefactor_over_the_top_at_300_°C_per_s": "2.9e+13", "log10_rate_constant_per_s": {"rev-vdW-DF2": [6.9, 8.1, 9.0], "r²SCAN+rVV10": [5.1, 6.6, 7.7], "optB88-vdW": [8.1, 9.1, 9.8], "RPBE": [9.8, 10.4, 10.9], "range": [4.7, 3.8, 3.2], "range_without_RPBE": [3.0, 2.5, 2.1]}}}, "in_rev-vdW-DF2": {"apart": {"Co(CH3N(CH2)CH2CH2N(CH3)CH3)*": "Co to 3 Co and 4 Si; N to 1 Si", "Co*": "Co to 3 Co and 4 Si", "CH3N(CH2)CH2CH2N(CH3)CH3*": "C to 1 Co; N to 1 Si (×2)"}, "along_the_path": {"before": {"eV_against_the_top_on_the_structures_mesh": -0.42, "parting_Co1–C2_Å": 1.92, "bonded": "Co to 3 Co and 4 Si; N to 1 Si"}, "top": {"eV_against_the_top_on_the_structures_mesh": 0.0, "parting_Co1–C2_Å": 2.78, "bonded": "Co to 3 Co and 4 Si; C to 1 Si; N to 1 Si"}, "after": {"eV_against_the_top_on_the_structures_mesh": -0.11, "parting_Co1–C2_Å": 3.48, "bonded": "Co to 3 Co and 4 Si; C to 1 Si; N to 1 Si"}}, "at_the_top": {"bonds_to_the_slab_Å": {"Co1–Si(s)": [2.2, 2.27, 2.29, 2.35], "Co1–Co(s)": [2.48, 2.54, 2.56], "C2–Si(s)": [1.96], "N16–Si(s)": [2.26]}, "own_bonds_Å": {"C2–N5": 1.45, "N5–C6": 1.45, "N5–C10": 1.45, "C10–C13": 1.52, "C13–N16": 1.49, "N16–C17": 1.48, "N16–C21": 1.48}, "bader_charge_e": -0.8, "bader_charges_e": {"Co1": -0.24, "C2": -0.25, "N5": -0.97, "C6": 0.34, "C10": 0.33, "C13": 0.29, "N16": -1.02, "C17": 0.28, "C21": 0.28}, "work_function_eV": {"clean": 5.15, "with_it": 3.77}, "d_band_centre_of_the_bonded_atoms_when_clean_eV": -1.26, "moment_of_the_cell_μB": 0.85, "largest_move_of_a_slab_atom_Å": 0.21, "wavenumbers_cm-1": "35i 63 75 85 110 138 168 192 200 203 207 210 223 260 264 281 334 347 403 420 468 500 527 683 775 812 866 976 1006 1013 1039 1056 1073 1084 1101 1134 1145 1164 1195 1224 1250 1268 1300 1333 1363 1375 1395 1404 1406 1417 1420 1429 1436 1439 1443 1446 1453 2627 2803 2810 2888 2910 2915 2922 2949 2962 2966 2989 3003 3011 3025 3034", "structure_Å": "Co1 0.00 0.00 0.63; C2 0.43 -2.32 2.10; H3 0.65 -1.28 2.50; H4 1.39 -2.86 2.16; N5 -0.60 -3.00 2.85; C6 -0.13 -3.60 4.09; H7 0.69 -4.29 3.88; H8 0.22 -2.84 4.83; H9 -0.94 -4.18 4.56; C10 -1.77 -2.16 3.02; H11 -1.68 -1.50 3.91; H12 -1.82 -1.50 2.14; C13 -3.06 -2.97 3.06; H14 -2.90 -3.93 2.54; H15 -3.38 -3.19 4.10; N16 -4.19 -2.29 2.38; C17 -5.42 -3.05 2.66; H18 -5.63 -3.04 3.75; H19 -6.27 -2.61 2.12; H20 -5.29 -4.09 2.33; C21 -4.37 -0.90 2.87; H22 -4.45 -0.90 3.97; H23 -3.53 -0.27 2.55; H24 -5.29 -0.49 2.43; Si(s) -0.05 -0.05 -1.57; Co(s) 1.85 -1.09 -0.71; Co(s) -0.02 2.13 -0.63; Co(s) -1.90 -1.16 -0.63; Si(s) 0.03 -2.30 0.18; Si(s) -1.96 1.08 0.16; Si(s) 1.93 1.10 0.15; Si(s) -3.85 -2.24 0.14"}}, "run_times": ["a search for a fragment's poses with the learned potential PET-MAD (132 atoms): 1,913 s on 16 vCPUs (Intel Xeon).", "a search for a step's saddles with the learned potential PET-MAD (132 atoms): 4,458 s on 16 vCPUs (AMD EPYC).", "rev-vdW-DF2 search for a saddle and its ends in our DFT code, with the learned potential PET-MAD choosing the steps, 2 runs (132 atoms): 1,060 to 2,268 s each on 16 vCPUs (AMD EPYC).", "rev-vdW-DF2 relaxation of a slab in our DFT code (108 atoms): 32 s on 16 vCPUs (AMD EPYC).", "rev-vdW-DF2 single point on a slab in our DFT code, with a search for lower electronic states, 2 runs (108 atoms): 27 to 418 s each on 16 vCPUs (AMD EPYC).", "r²SCAN+rVV10 single point on a slab in our DFT code, with a search for lower electronic states (108 atoms): 159 s on 16 vCPUs (AMD EPYC).", "optB88-vdW single point on a slab in our DFT code, with a search for lower electronic states (108 atoms): 43 s on 16 vCPUs (AMD EPYC).", "RPBE single point on a slab in our DFT code, with a search for lower electronic states (108 atoms): 38 s on 16 vCPUs (AMD EPYC).", "searches for saddles and their ends with a learned potential, and not DFT (132 atoms): 10 s on one shared H100.", "rev-vdW-DF2 single point on a slab in our DFT code, with a search for lower electronic states (132 atoms): 203 s on 32 vCPUs (AMD EPYC).", "r²SCAN+rVV10 single point on a slab in our DFT code, with a search for lower electronic states (132 atoms): 425 s on 32 vCPUs (AMD EPYC).", "optB88-vdW single point on a slab in our DFT code, with a search for lower electronic states (132 atoms): 178 s on 32 vCPUs (AMD EPYC).", "RPBE single point on a slab in our DFT code, with a search for lower electronic states (132 atoms): 133 s on 32 vCPUs (AMD EPYC).", "rev-vdW-DF2 force constants of an adsorbate by finite differences in our DFT code, 4 runs (132 atoms): 998 to 1,361 s each on 16 vCPUs (AMD EPYC)."]}